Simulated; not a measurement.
{"formula": "BaAl2Te4", "space_group": "P4/nbm", "property": "point defect", "of": {"defect": "F on Te's site"}, "method": {"name": "HSE06 supercell at one k-point, with the atoms held where r²SCAN+rVV10 left them after a search in PBEsol, and corrected for its size", "program": "VASP 6.6.1, with our DFT code for the band gap and the permittivities, and pydefect 0.10.1 for the correction", "known_error": "Twenty donors' levels were 0.13 eV from measured ones on average, but the eight deeper than 0.1 eV were 0.3 off and the worst 1.2."}, "notes": ["Charges from +1 to −1 were calculated, in a supercell of 56 atoms whose images lie 13.4 Å apart. There, at one mean-value k-point, away from Γ, VASP relaxed eleven defect structures with PBEsol, and then, with r²SCAN+rVV10, the best at each charge that the defect held. A relaxation stops, often at its first step in the second functional, once it is predicted to gain under 4 meV more in the first or 8 meV in the second, and that gain is counted. One that runs out of steps may have up to 50 meV left. The size correction (after Kumagai and Oba) uses a static permittivity of 8.7 to 10.6 by axis.", "Only the nearest neighbours are listed, so longer bonds may be left out.", "The remaining notes are on the crystal's structure and ground state.", "The gap in r²SCAN+rVV10 is typically 20 to 30% too narrow, by our tests.", "With spin–orbit coupling a gap in r²SCAN+rVV10 is usually too narrow, so it needn't be nearer the real one than the gap without."], "caution": "Some of these results are doubtful; see the notes after them.", "structure": {"origin_choice": 2, "cell": {"a": 8.551, "c": 6.709}, "sites": [["Ba", "2a", 0.25, 0.25, 0], ["Al", "2c", 0.75, 0.25, 0], ["Al", "2d", 0.75, 0.25, 0.5], ["Te", "8m", 0.0821, 0.9179, 0.2513]], "relaxed_in": "r²SCAN+rVV10", "starting_structure": "a measured one from the Crystallography Open Database"}, "values": {"host_band_gap_eV": 2.25, "stable_charges": [1, 0, -1], "transition_levels": [{"charges": "+1/0", "above_valence_band_eV": 1.92, "below_conduction_band_eV": 0.34}, {"charges": "0/-1", "above_valence_band_eV": 2.09, "below_conduction_band_eV": 0.16}]}, "ground_state": {"method": "r²SCAN+rVV10", "program": "our DFT code", "energy_above_hull_meV_per_atom": 0, "magnetic_order": "none"}, "notes_on_the_results": {"notes": ["VASP then ran HSE06 on four of the defect's structures and on the perfect cell, with the atoms held. Those are the states that were stable in r²SCAN or might become so, and the hybrid hasn't tested any other charge. The valence-band top is the perfect cell's highest level, moved by r²SCAN's step from its k-point to the true top, and the gap of 2.3 eV is HSE06's by our DFT code. These values leave out spin–orbit coupling, which narrows the ground state's gap by 0.24 eV.", "As the Fermi level rises through the gap, the defect's charge goes from +1 to 0, then −1. (+1/0) lies 1.92 eV above the valence-band top and 0.34 eV below the conduction-band bottom. (0/−1) lies 2.09 eV above the valence-band top and 0.16 eV below the conduction-band bottom.", "Counting from the valence-band top, the study from r²SCAN+rVV10's energies, in the same gap, has (+1/0) at 1.80 eV; (0/−1) at 2.12 eV.", "At a charge of +1, it has 2 Al at 1.88 Å, where Te had 2 Al at 2.63 Å and 2 Ba at 3.60 Å (of which 2 Ba are now 4.24 Å away), and lies 1.2 Å off the site. At a charge of 0, with one unpaired electron and 48% of the atoms' spin on one Al, it has 1 Al at 1.74 Å and 1 Ba at 2.78 Å, where Te had 2 Al at 2.63 Å and 2 Ba at 3.60 Å (of which 1 Ba is now 3.86 Å away and 1 Al is now 3.20 Å away), and lies 1.3 Å off the site. At a charge of −1, it has 1 Al at 1.77 Å and 2 Ba at 2.70 to 3.52 Å, where Te had 2 Al at 2.63 Å and 2 Ba at 3.60 Å (of which 1 Al is now 3.53 Å away), and lies 1.2 Å off the site, and one Al atom has moved 0.7 Å towards the defect's site.", "The charge 0 is stable by only 0.08 eV, which is within this method's error, so it may not be stable at all."]}, "run_times": {"this_property": ["Our DFT code, r²SCAN single point, 2 runs (14 atoms): 11 s (24 k-points) and 13 s (72 k-points) on 4 vCPUs (AMD EPYC).", "Our DFT code, r²SCAN single point with band energies (14 atoms, 24 k-points, bands at 34 k-points): 9 s on 16 vCPUs (AMD EPYC).", "Our DFT code, r²SCAN single point with band energies, 2 runs (14 atoms): 11 s (54 k-points, bands at 4 k-points) and 12 s (24 k-points, bands at 11 k-points) on 4 vCPUs (AMD EPYC).", "Our DFT code, HSE06 single point with band energies (14 atoms, 36 k-points, bands at 1 k-point): 1.8 min on 16 vCPUs (Intel Xeon).", "Our DFT code, r²SCAN DFPT Γ-point phonons, permittivity and Born charges with their ground state (14 atoms, 36 k-points, further k-points of its own for the field's response): 14 min on 4 vCPUs (AMD EPYC 7R32).", "pydefect, finite-size charge corrections, 15 runs: 2 to 4 s each on 4 vCPUs, summing to 35 s.", "Its runs, timed or not, include those on the perfect crystal, and the semilocal search for the defect's structures."]}}